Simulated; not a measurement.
{"formula": "Ag3CrO6", "space_group": "Cmc2_1", "property": "plasma frequency and Fermi velocity", "method": {"name": "r²SCAN", "program": "The DFT code and BoltzTraP2 26.3.1", "known_error": "In our tests on 28 metals, its plasma frequencies missed the measured ones by 13% in the median and were mostly too high, most of all in the magnets Fe and FeSn, at 1.7 and 2.6 times the measured."}, "notes": ["BoltzTraP2 interpolated the bands from 2385 irreducible k-points. The sums over the Fermi surface are at 300 K, without spin–orbit coupling. The plasma frequency is Drude's, unscreened. All electrons are taken to have one mean free path λ, which isn't calculated. Correlations that make electrons heavier are left out.", "These are the figures of the magnetic order that is given, and can change much with that order.", "The remaining notes are on the crystal's structure and ground state.", "Without a U, r²SCAN can turn an insulating oxide or halide with moments into a metal.", "r²SCAN can give a metal moments that are too large, or that the real one lacks, and can choose the wrong order."], "caution": "Some of these results are doubtful; see the notes after them.", "structure": {"cell": {"a": 8.922, "b": 10.504, "c": 5.876}, "sites": [["Ag", "4a", 0, 0.0161, 0], ["Ag", "8b", 0.1913, 0.3707, 0.1017], ["Cr", "4a", 0, 0.3328, 0.639], ["O", "4a", 0, 0.2785, 0.9087], ["O", "4a", 0, 0.491, 0.6435], ["O", "8b", 0.1504, 0.2821, 0.5054], ["O", "8b", 0.1522, 0.0033, 0.2503]], "relaxed_in": "r²SCAN", "starting_structure": "a calculated one from the Alexandria database"}, "values": {"plasma_frequency_eV": 0.83, "rms_fermi_velocity_1e5_m_per_s": 1.39, "resistivity_times_mean_free_path_1e-16_ohm_m2": 110, "lowest_plasma_frequency_eV": 0.59, "highest_plasma_frequency_eV": 1.02, "resistivity_times_mean_free_path_along_best_axis_1e-16_ohm_m2": 74.9, "resistivity_times_mean_free_path_along_worst_axis_1e-16_ohm_m2": 179, "spin_polarisation_of_current_percent": -97}, "ground_state": {"method": "r²SCAN", "program": "dft", "energy_above_hull_meV_per_atom": 74, "magnetic_order": "ferromagnetic"}, "notes_on_the_results": {"notes": ["The plasma frequency is 1.02 eV along a, 0.81 along c and 0.59 along b, with a root mean square of 0.83.", "The resistivity times λ is 74.9 × 10⁻¹⁶ Ω m² along a, 120 along c and 179 along b, with a harmonic mean of 110.", "The mean plasma frequency is 0.10 eV for the majority spin and 0.82 eV for the minority spin, which add in squares. In these sums the two spins have 0.01 and 0.17 states per eV and atom, with root-mean-square velocities of 0.63 and 1.43 × 10⁵ m/s. With one relaxation time, the current's spin polarisation is 97%, in favour of the minority spin.", "In this method it has few carriers, whose number rests on a slight overlap of the bands, so these figures are only rough.", "The remaining notes are on the crystal's structure and ground state.", "The crystal's relaxation moved far from the starting structure."]}, "run_times": {"this_property": ["r²SCAN single point with band energies, 16 runs (20 atoms, 336 k-points, spin-polarised): from 48 s (bands at 58 k-points) to 2.2 min (bands at 320 k-points) on 16 vCPUs (AMD EPYC), summing to 29 min.", "BoltzTraP2, band interpolation and Boltzmann transport, 5 runs (20 atoms): from 3 s (7 bands, 58 irreducible k-points) to 41 s (7 bands, 2,385 irreducible k-points) on 4 vCPUs (AMD EPYC), summing to 56 s.", "Together these used 7.7 vCPU-hours."]}}